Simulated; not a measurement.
{"formula": "TaV2S6", "space_group": "P-1", "property": "relaxed structure and formation energy", "method": {"name": "r²SCAN+rVV10", "program": "dft", "known_error": "On layered crystals in our tests, it missed measured formation enthalpies by 0.08 eV per atom and volumes by 1.9% on average. Its competing phases and elements may have used any of our builds. Put on one zero, their energies agreed within 0.13 meV per atom in nine of ten, but about one magnetic run in fifty ended in another state."}, "notes": ["A learned potential took the relaxation's first steps, and DFT finished it. No distortion of lower symmetry was looked for, except any that an order of spins or orbitals brings, so the crystal may be unstable against one.", "The values with spin–orbit coupling rest on a further run, with no atom moved and the spins started along c. All the others leave it out.", "The hull is built from a list of measured and predicted phases of these elements, in the same method. Most of those were relaxed by a learned potential and then loosely by DFT, which in a few left the potential's cell as it was.", "In our tests the cohesive energies of 22 transition metals missed by 0.4 eV per atom on average, and a compound carries its elements' errors in proportion.", "The states at the Fermi level are averaged over about 0.1 eV.", "A label such as V1 counts that element's sites, in the structure's order.", "The formation energy is relative to bcc Ta, bcc V and orthorhombic S₈.", "Without a U, r²SCAN+rVV10 can turn an insulating sulfide or selenide with moments into a metal, as r²SCAN did GaV₄S₈ in our tests, though most such metals had no gap in HSE06 either.", "r²SCAN+rVV10 can give a metal moments that are too large, or that the real one lacks, and can choose the wrong order."], "caution": "Some of these results are doubtful; see the notes after them.", "structure": {"cell": {"a": 6.708, "b": 7.085, "c": 7.888, "alpha": 72.43, "beta": 77.63, "gamma": 89.99}, "sites": [["Ta", "2i", 0.2433, 0.471, 0.0219], ["V", "2i", 0.1079, 0.8513, 0.6406], ["V", "2i", 0.4293, 0.1522, 0.35], ["S", "2i", 0.0103, 0.7521, 0.9894], ["S", "2i", 0.1647, 0.3992, 0.34], ["S", "2i", 0.1666, 0.926, 0.3361], ["S", "2i", 0.3317, 0.5938, 0.6737], ["S", "2i", 0.3348, 0.0866, 0.664], ["S", "2i", 0.495, 0.7517, 0.9908]], "relaxed_in": "r²SCAN+rVV10", "before_relaxation": {"source": "a calculated one from the Alexandria database", "space_group": "C2/m", "cell": {"a": 16.248, "b": 3.284, "c": 7.582, "beta": 114.33}, "sites": [["Ta", "2a", 0, 0, 0], ["V", "4i", 0.3256, 0, 0.6542], ["S", "4i", 0.1645, 0, 0.1075], ["S", "4i", 0.172, 0, 0.569], ["S", "4i", 0.4907, 0, 0.7529]]}}, "values": {"formation_energy_eV_per_atom": -1.117, "energy_above_hull_meV_per_atom": 13, "cohesive_energy_eV_per_atom": 5.19, "band_gap_eV": 0.0, "states_at_fermi_level_per_eV_per_atom": 0.14, "unenhanced_sommerfeld_coefficient_mJ_per_K2_per_mol_of_atoms": 0.33, "density_g_per_cm3": 4.53, "volume_Å3_per_atom": 19.35, "magnetic_order": "ferromagnetic", "kind_of_order_is_decided_in_this_method": false, "net_moment_μB_per_formula_unit": 2.88, "formation_energy_with_spin_orbit_eV_per_atom": -1.116, "band_gap_with_spin_orbit_eV": 0.0, "states_at_fermi_level_with_spin_orbit_per_eV_per_atom": 0.14, "dimensions_of_bonding": 2, "is_polar": false, "nearest_neighbours_Å": {"V–S": 2.24, "Ta–S": 2.34}, "neighbours": {"Ta": "6 S at 2.34 to 2.55 Å [TaS₆ octahedron, angles 80 to 96°]", "V1 and V2": "6 S at 2.24 to 2.56 Å and 3 V at 3.01 to 3.16 Å [VS₆ octahedron, uneven bonds, angles 83 to 100°]", "S1 and S6": "2 Ta at 2.36 to 2.53 Å and 1 V at 2.50 to 2.56 Å", "S2 and S4": "1 Ta at 2.34 to 2.55 Å and 2 V at 2.35 to 2.50 Å", "S3": "3 V (1 at 2.24, 1 at 2.42 and 1 at 2.44 Å)", "S5": "3 V (1 at 2.32 and 2 at 2.33 Å)"}, "shortest_distances_of_other_pairs_Å": {"Ta–V": 3.35, "Ta–Ta": 3.37}, "lowest_mixture_of_other_formulas": [{"formula": "V5S8", "space_group": "C2/m", "share_of_atoms": 0.542, "formation_energy_eV_per_atom": -1.218, "structure_is_from": "the Materials Project"}, {"formula": "TaS3", "space_group": "P2_1/m", "share_of_atoms": 0.333, "formation_energy_eV_per_atom": -0.964, "structure_is_from": "the Materials Project"}, {"formula": "Ta2VS6", "space_group": "C2/m", "share_of_atoms": 0.125, "formation_energy_eV_per_atom": -1.189, "structure_is_from": "Alexandria"}], "energy_above_that_mixture_meV_per_atom": 13}, "notes_on_the_results": {"notes": ["The crystal's relaxation began in space group C2/m with 9 atoms in the primitive cell, and didn't keep that symmetry.", "Through its 6 S, Ta shares edges with 2 Ta and 4 V. Through its 6 S, each V shares edges with 2 Ta and 4 V.", "The strongest bonds, judged by their lengths, form layers, and the shortest contact between those is S–S at 3.57 Å.", "Another structure of this formula, one from Alexandria in space group C2/m, lies 9 meV per atom above the crystal.", "The magnetic order is undecided, since an order that lay near or below parallel spins in rougher runs has no final run on this structure."]}, "run_times": {"relaxation_and_ground_state": ["The learned potential PET-OMat, first guess at the structure, which DFT may not use (9 atoms): 7 s on 4 vCPUs (Intel Xeon).", "r²SCAN+rVV10 single point (9 atoms, 60 k-points, spin-polarised): 9 s on 4 vCPUs (AMD EPYC).", "r²SCAN+rVV10 single point, 24 runs: from 7 s (9 atoms, 288 k-points, light settings) to 4.1 min (36 atoms, 72 k-points, spin-polarised, light settings) on 16 vCPUs (AMD EPYC), summing to 12 min.", "r²SCAN+rVV10 relaxation, 11 runs (spin-polarised): from 23 s (9 atoms, 640 k-points, 4 steps) to 11 min (36 atoms, 160 k-points, 9 steps) on 16 vCPUs (AMD EPYC), summing to 23 min.", "r²SCAN+rVV10 single point with band energies, 2 runs (18 atoms, 280 k-points, spin-polarised): 45 s (bands at 14 k-points) and 80 s (bands at 354 k-points) on 16 vCPUs (AMD EPYC).", "r²SCAN+rVV10 single point with density of states (18 atoms, 60 k-points, 480-point k-mesh for the density of states, spin-polarised): 37 s on 16 vCPUs (AMD EPYC).", "r²SCAN+rVV10+SOC single point with density of states (18 atoms, 60 k-points, 480-point k-mesh for the density of states): 2.4 min on 16 vCPUs (AMD EPYC).", "Together these used 11 vCPU-hours."]}}